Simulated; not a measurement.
{"formula": "Sc2Fe2Ge2C", "space_group": "C2/m", "property": "magnetocrystalline anisotropy and orbital moments", "method": {"name": "r²SCAN with spin–orbit coupling, in the projected form, by second variation, summed by tetrahedra", "program": "dft", "known_error": "On 20 ferromagnetic metals in our tests, given their measured structures and orders, it had the measured easy direction for 16 and the anisotropy constant within a factor of two for 10, but another order can reverse its sign. r²SCAN has no unique form for spins that can tilt. On 60 random magnets with small cells, in the DFT code but with smearing, older PAW data and coarser k-meshes, the spin–orbit part in its multicollinear form, which we trust less, differed from the projected form's by a median of 21%, and had the other sign for 6. In the projected form, second variation came within 10% of self-consistent runs for 56 of the 58 of those that had both."}, "notes": ["These values belong to the calculated collinear order, which may well not be the real one, and another order would have others.", "The anisotropy is for 0 K, and includes the dipolar energy. We haven't tested the orbital moments against measurements.", "The remaining notes are on the crystal's structure and ground state.", "r²SCAN can give a metal moments that are too large, or that the real one lacks, and can choose the wrong order."], "values": {"anisotropy_constant_MJ_per_m3": 0.46, "anisotropy_energy_meV_per_magnetic_atom": 0.15, "easy_axis": "[201]", "direction_is_clear_of_the_k_point_error": true, "orbital_moments_μB": {"spins along [201]": {"Fe": 0.057}, "spins along b": {"Fe": 0.035}}}, "structure": {"cell": {"a": 10.391, "b": 3.583, "c": 6.722, "beta": 124.36}, "sites": [["Sc", "4i", 0.4391, 0, 0.7249], ["Fe", "4i", 0.2003, 0, 0.0764], ["Ge", "4i", 0.1442, 0, 0.6589], ["C", "2a", 0, 0, 0]], "relaxed_in": "r²SCAN", "starting_structure": "a calculated one, made by putting other elements into a structure from the Materials Project or the Crystallography Open Database and relaxing it with the learned potential PET-OMat"}, "ground_state": {"method": "r²SCAN", "program": "dft", "energy_above_hull_meV_per_atom": 0, "magnetic_order": "antiferromagnetic"}, "notes_on_the_results": {"notes": ["In the calculated order, spins are parallel out to 3.58 Å, and opposed in all of the Fe–Fe pairs at 3.68 Å and in all at 5.14 Å. The real crystal's pattern can be another.", "Spin–orbit coupling is added to the collinear state by second variation. In r²SCAN the spin moments within atomic spheres are Fe ±2.17, Ge ±0.04 μB.", "The easiest direction is [201]. Spins along b cost 0.150 meV per magnetic atom more, and along [0.19 0 1], the hardest, 0.150. The barrier between the first two is K = 0.46 MJ/m³, to within about 0.01 from the k-points and how they are summed.", "In meV per magnetic atom, the energy along b less that along [201] is made of +0.202 from spin–orbit coupling in second variation with smearing, −0.002 from removing the smearing and −0.051 from the dipolar fields between the atoms (without a sample's shape). Half the change in each element's spin–orbit energy is Sc +0.008, Fe +0.205, Ge −0.011, C −0.002. That splits what two elements cause together equally between them, and would add up to the first part if second order were exact.", "Orbital moments are means over a site's atoms, projected on orthogonalised (Löwdin) atomic orbitals, in second variation, and positive where parallel to the atom's spin.", "The dipolar part is summed over the spin density of the run without spin–orbit coupling. It leaves out each atom's field on itself, taking an atom to be all the points that lie nearest to it. With touching spheres as the atoms, it would be −0.056 meV per magnetic atom, in place of −0.051.", "In its projected form, r²SCAN sees the spin density only along the direction that is being tested, so a tilt of the spins away from that direction has no exchange field.", "The finest k-mesh has 1,800 points. The directions' energies are summed on it by tetrahedra, which have no smearing but converge more slowly with the k-mesh. The density, the spin and orbital moments and the elements' shares have a Gaussian smearing of 0.1 eV. The PAW data and the cutoff, of 561 eV, are the defaults of the DFT code."]}, "run_times": {"this_property": ["r²SCAN single point (14 atoms, 225 k-points, spin-polarised): 39 s on 8 vCPUs (Intel Xeon).", "NumPy and SciPy, dipolar sum over the spin density: 8 s on 8 vCPUs (Intel Xeon).", "r²SCAN single point with force-theorem magnetic anisotropy, continued from the converged state (14 atoms, 225 k-points, 1,800-point k-mesh for the non-self-consistent bands, spin-polarised): 10 min on 8 vCPUs (Intel Xeon).", "Together these used 89 vCPU-minutes."]}}